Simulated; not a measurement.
{"formula": "C26H12N4S2", "space_group": "P-1", "property": "spin–orbit splittings at the band edges", "method": {"name": "r²SCAN with spin–orbit coupling", "program": "dft", "known_error": "In our tests on 11 semiconductors with no atom heavier than tellurium, r²SCAN's split-off energies were typically 5% under the measured ones (in Carrier and Wei, arXiv:cond-mat/0403409), while its gaps are usually too narrow, and its spin splittings have had only one test against measurement (Sakano et al., arXiv:1205.3005)."}, "notes": ["The bands, and so the gap, were made self-consistent with spin–orbit coupling, with no atom moved.", "The crystal has an inversion, which with time reversal keeps every level twofold, so no band's spins are split.", "Coordinates of k are in the reciprocal axes of the conventional cell."], "caution": "The crystal's structure or ground state is in some doubt; see the notes after the results.", "structure": {"cell": {"a": 6.933, "b": 7.709, "c": 9.007, "alpha": 80.96, "beta": 89.17, "gamma": 87.55}, "sites": [["C", "2i", 0.0085, 0.4435, 0.3583], ["C", "2i", 0.0448, 0.6707, 0.5193], ["C", "2i", 0.056, 0.619, 0.3733], ["C", "2i", 0.1131, 0.7369, 0.2484], ["C", "2i", 0.1335, 0.6903, 0.103], ["C", "2i", 0.1557, 0.9121, 0.2595], ["C", "2i", 0.3046, 0.0285, 0.7457], ["C", "2i", 0.3133, 0.1021, 0.8783], ["C", "2i", 0.3529, 0.1247, 0.6088], ["C", "2i", 0.3706, 0.2725, 0.8769], ["C", "2i", 0.4146, 0.2965, 0.6039], ["C", "2i", 0.4219, 0.3695, 0.7394], ["C", "2i", 0.4742, 0.4205, 0.4804], ["H", "2i", 0.0148, 0.4028, 0.2485], ["H", "2i", 0.0792, 0.8036, 0.5315], ["H", "2i", 0.2577, 0.8952, 0.7528], ["H", "2i", 0.2744, 0.0248, 0.9844], ["H", "2i", 0.3434, 0.0709, 0.5051], ["H", "2i", 0.3739, 0.3283, 0.9799], ["N", "2i", 0.1551, 0.6562, 0.9829], ["N", "2i", 0.1898, 0.0566, 0.2662], ["S", "2i", 0.5005, 0.5841, 0.7106]], "relaxed_in": "r²SCAN+rVV10", "starting_structure": "a measured one from the Crystallography Open Database"}, "values": {"r²SCAN_gap_without_the_coupling_eV": 0.59, "r²SCAN_gap_with_the_coupling_eV": 0.59, "valence_top_at": "Γ", "conduction_bottom_at": "zone-boundary point k = (0, 0.5, 0.5)", "valence_spin_splitting_meV": 0, "valence_spin_splitting_coefficient_α_eV_Å": 0, "conduction_spin_splitting_meV": 0, "conduction_spin_splitting_coefficient_α_eV_Å": 0}, "ground_state": {"method": "r²SCAN+rVV10", "program": "dft", "energy_above_hull_meV_per_atom": 312, "magnetic_order": "none"}, "notes_on_the_results": {"notes": ["Without the coupling, neither edge is a threefold level that lies clear of the other bands, so no split-off energy is given.", "The remaining notes are on the crystal's structure and ground state.", "Its volume ends 7% smaller than in the measured structure from which it began. The calculation leaves out thermal and zero-point expansion.", "In our tests on crystals of molecules, so narrow a gap in r²SCAN+rVV10 was typically 25 to 40% narrower than HSE06's, which may itself be too narrow."]}, "run_times": {"this_property": ["r²SCAN single point, 2 runs (44 atoms): 7 s (24 k-points) and 24 s (90 k-points) on 16 vCPUs (Intel Xeon).", "r²SCAN single point with band energies, 2 runs (44 atoms, 54 k-points): 18 s (bands at 155 k-points) and 18 s (bands at 37 k-points) on 16 vCPUs (AMD EPYC).", "r²SCAN+SOC single point with band energies (44 atoms, 36 k-points, with a search for the band edges over many further k-points): 42 s on 16 vCPUs (AMD EPYC).", "Together these used 29 vCPU-minutes."]}}